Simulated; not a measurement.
{"formula": "Cr2Co9Ni", "space_group": "P4/mmm", "property": "magnetocrystalline anisotropy and orbital moments", "method": {"name": "r²SCAN with spin–orbit coupling, in the projected form, by second variation, summed by tetrahedra, without the spins' canting", "program": "dft", "known_error": "On 20 ferromagnetic metals in our tests, given their measured structures and orders, it had the measured easy direction for 16 and the anisotropy constant within a factor of two for 10, but another order can reverse its sign. r²SCAN has no unique form for spins that can tilt. On 60 random magnets with small cells, in the DFT code but with smearing, older PAW data and coarser k-meshes, the spin–orbit part in its multicollinear form, which we trust less, differed from the projected form's by a median of 21%, and had the other sign for 6."}, "notes": ["The anisotropy is for 0 K, and includes the dipolar energy. We haven't tested the orbital moments against measurements.", "The remaining notes are on the crystal's structure and ground state.", "r²SCAN puts the magnetic metals Cr, Fe and Co too low in energy beside many of their compounds, so one that has been made can seem unstable, most of all where that element is among its competing phases.", "r²SCAN can give a metal moments that are too large, or that the real one lacks, and can choose the wrong order."], "structure": {"cell": {"a": 3.529, "c": 10.591}, "sites": [["Cr", "2g", 0, 0, 0.3319], ["Co", "1c", 0.5, 0.5, 0], ["Co", "2e", 0, 0.5, 0.5], ["Co", "2h", 0.5, 0.5, 0.3314], ["Co", "4i", 0, 0.5, 0.1621], ["Ni", "1a", 0, 0, 0]], "relaxed_in": "r²SCAN", "starting_structure": "a calculated one from the Alexandria database"}, "values": {"anisotropy_constant_MJ_per_m3": -0.23, "anisotropy_energy_meV_per_magnetic_atom": -0.016, "easy_plane_at_right_angles_to": "c", "direction_is_clear_of_the_k_point_error": true, "field_that_turns_it_out_of_the_plane_T": 0.79, "spin_magnetisation_T": 0.73, "orbital_moments_μB": {"spins along c": {"Co1": 0.07, "Co2": 0.073, "Co3": 0.066, "Co4": 0.078, "Ni": 0.044}, "spins along a": {"Co1": 0.076, "Co2": 0.067, "Co3": 0.074, "Co4": 0.076, "Ni": 0.045}}}, "ground_state": {"method": "r²SCAN", "program": "dft", "energy_above_hull_meV_per_atom": 122, "magnetic_order": "ferrimagnetic"}, "notes_on_the_results": {"notes": ["In the calculated order, spins are parallel out to 2.46 Å, and opposed in all of the Co3–Cr pairs at 2.50 Å and in none of the Co4–Co4 pairs at 2.50 Å. An element's sites are numbered as they come in the structure. The real crystal's pattern can be another.", "Spin–orbit coupling is added to the collinear state by second variation. In r²SCAN the spin moments within atomic spheres are Cr −2.91, Co1 1.93, Co2 1.44, Co3 1.45, Co4 1.78, Ni 0.81 μB. The magnetic atoms are taken to be those of Cr, Co1, Co2, Co3, Co4 and Ni.", "The spins lie in the plane at right angles to c. Along c they cost 0.0158 meV per magnetic atom more, so K = −0.231 MJ/m³, to within about 0.036 from the k-points and how they are summed.", "In meV per magnetic atom, the energy along a less that along c is made of −0.0024 from spin–orbit coupling in second variation with smearing, −0.0004 from removing the smearing and −0.0130 from the dipolar fields between the atoms (without a sample's shape). Half the change in each element's spin–orbit energy is Cr +0.0004, Co −0.0023, Ni −0.0006. That splits what two elements cause together equally between them, and would add up to the first part if second order were exact.", "Orbital moments are means over a site's atoms, projected on orthogonalised (Löwdin) atomic orbitals, in second variation, and positive where parallel to the atom's spin.", "As a magnet it has no easy axis, and so no magnetic hardness.", "The dipolar part is summed over the spin density of the run without spin–orbit coupling. It leaves out each atom's field on itself, taking an atom to be all the points that lie nearest to it. With touching spheres as the atoms, it would be −0.0129 meV per magnetic atom, in place of −0.0130.", "In its projected form, r²SCAN sees the spin density only along the direction that is being tested, so a tilt of the spins away from that direction has no exchange field. Symmetry lets the spins cant when they lie along some of these directions. The projected form leaves out the energy of that canting, which can exceed the whole anisotropy, and reverse its sign.", "The finest k-mesh has 2,304 points. The directions' energies are summed on it by tetrahedra, which have no smearing but converge more slowly with the k-mesh. The density, the spin and orbital moments and the elements' shares have a Gaussian smearing of 0.1 eV. The PAW data and the cutoff, of 561 eV, are the defaults of the DFT code."]}, "run_times": {"this_property": ["r²SCAN single point (12 atoms, 288 k-points, spin-polarised): 75 s on 4 vCPUs (Intel Xeon).", "NumPy and SciPy, dipolar sum over the spin density: 11 s on 4 vCPUs (Intel Xeon).", "r²SCAN single point with force-theorem magnetic anisotropy, continued from the converged state (12 atoms, 288 k-points, 2,304-point k-mesh for the non-self-consistent bands, spin-polarised): 11 min on 4 vCPUs (Intel Xeon).", "Together these used 49 vCPU-minutes."]}}